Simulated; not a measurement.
{"formula": "CaY3Mn4Si4", "space_group": "P4mm", "property": "Bader charges", "method": {"name": "r²SCAN, with Bader's analysis of the density", "program": "our DFT code", "known_error": "In our tests on over 100 crystals, our DFT code's and VASP's mean charges of an element differed by 0.01 e in the median, and by about 0.3 e at most, in perchlorates, where our DFT code's match a calculation with all the electrons."}, "notes": ["Sites are numbered by element in the order of the structure's list, and are given only where an element's atoms differ by 0.05 e or more.", "A Bader charge is not an oxidation state: in a salt it's usually smaller, and in an alloy it also counts how the atoms share the space.", "Our own script averages the atoms' charges, and gives any maximum of the density on a bond between two like atoms of a non-metal or metalloid to those atoms.", "Electrons between the atoms, as in an electride, count as an atom's unless the density has a maximum there.", "The remaining notes are on the crystal's structure and ground state.", "r²SCAN can give a metal moments that are too large, or that the real one lacks, and can choose the wrong order.", "r²SCAN's large moments on Mn made several metals' volumes over 5% too large in our tests."], "structure": {"cell": {"a": 4.051, "c": 14.335}, "sites": [["Ca", "1a", 0, 0, 0], ["Y", "1a", 0, 0, 0.503], ["Y", "1b", 0.5, 0.5, 0.1612], ["Y", "1b", 0.5, 0.5, 0.6568], ["Mn", "2c", 0.5, 0, 0.331], ["Mn", "2c", 0.5, 0, 0.8283], ["Si", "1a", 0, 0, 0.2217], ["Si", "1a", 0, 0, 0.7179], ["Si", "1b", 0.5, 0.5, 0.4405], ["Si", "1b", 0.5, 0.5, 0.935]], "relaxed_in": "r²SCAN", "starting_structure": "a calculated one, made by putting other elements into a structure from the Materials Project or the Crystallography Open Database and relaxing it with the learned potential PET-OMat"}, "values": {"mean_charges_e": {"Ca": 1.32, "Y": 1.51, "Mn": 0.31, "Si": -1.78}, "charges_of_unlike_sites_e": {"Si1": -1.82, "Si2": -1.84, "Si3": -1.81, "Si4": -1.64}, "mean_basin_volumes_Å3": {"Ca": 14.0, "Y": 17.5, "Mn": 14.3, "Si": 27.9}}, "ground_state": {"method": "r²SCAN", "program": "our DFT code", "energy_above_hull_meV_per_atom": 22, "magnetic_order": "antiferromagnetic"}, "run_times": {"this_property": ["Our DFT code, r²SCAN single point with Bader charges (12 atoms, 392 k-points, spin-polarised): 70 s on 16 vCPUs (AMD EPYC)."]}}